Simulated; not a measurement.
{"formula": "AgC4N3", "space_group": "Ima2", "property": "Bader charges", "method": {"name": "r²SCAN+rVV10, with Bader's analysis of the density", "program": "our DFT code", "known_error": "In our tests on over 100 crystals, our DFT code's and VASP's mean charges of an element differed by 0.01 e in the median, and by about 0.3 e at most, in perchlorates, where our DFT code's match a calculation with all the electrons."}, "notes": ["Sites are numbered by element in the order of the structure's list, and are given only where an element's atoms differ by 0.05 e or more.", "A Bader charge is not an oxidation state: in a salt it's usually smaller, and in an alloy it also counts how the atoms share the space.", "Our own script averages the atoms' charges, and gives any maximum of the density on a bond between two like atoms of a non-metal or metalloid to those atoms.", "The remaining notes are on the crystal's structure and ground state.", "The gap in r²SCAN+rVV10 is typically 20 to 30% too narrow, by our tests."], "values": {"mean_charges_e": {"Ag": 0.75, "C": 0.81, "N": -1.33}, "charges_of_unlike_sites_e": {"C1": 0.96, "C2": 0.36, "C3": 0.96}, "mean_basin_volumes_Å3": {"Ag": 21.9, "C": 9.6, "N": 19.5}}, "structure": {"cell": {"a": 7.872, "b": 9.461, "c": 6.375}, "sites": [["Ag", "4b", 0.25, 0.1395, 0], ["C", "4b", 0.25, 0.5525, 0.0734], ["C", "4b", 0.25, 0.6247, 0.8824], ["C", "8c", 0.0955, 0.6599, 0.789], ["N", "4b", 0.25, 0.0053, 0.7337], ["N", "8c", 0.0355, 0.1892, 0.2169]], "relaxed_in": "r²SCAN+rVV10", "starting_structure": "a calculated one from the Materials Project"}, "ground_state": {"method": "r²SCAN+rVV10", "program": "our DFT code", "energy_above_hull_meV_per_atom": 525, "magnetic_order": "none"}, "run_times": {"this_property": ["Our DFT code, r²SCAN+rVV10 single point with Bader charges (16 atoms, 160 k-points): 36 s on 4 vCPUs (AMD EPYC)."]}}